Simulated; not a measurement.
{"material": "amorphous SiO₂/largely crystalline HfO₂ with an oxide layer of 75% Pa and 25% Ga", "family": "dipole layers between amorphous silica and largely crystalline hafnia", "design": {"dopant": "Pa", "codopant": "Ga", "share": 25}, "added_cations_1e14_per_cm2": {"Ga": 1.81, "Pa": 5.44}, "method": "Learned potentials made this structure. NEP89 quenched the two films, and PET-MAD relaxed them, and then, with every mass set to 25 u, melted the middle of the stack at 5000 K, held it at 3200 K for 4.5 ps, cooled it to 1400 K in 9 ps and then to 100 K, and relaxed it. r²SCAN at 500 eV (PAW, Γ point, dipole correction) then relaxed it for up to 12 steps, towards 0.12 eV/Å. Atoms tagged 0 stayed where the potentials put them, and those tagged 2 moved as one body. The undoped stacks' and crystalline oxides' values were calculated beforehand in the DFT code, with the same PAW files. A threshold shift is the vacuum step of a blank, which is the same stack with a layer of HfO₂, less this stack's.", "check_against_measurements": "This method missed its check: for six elements, differences between mean shifts were 0.32 V off, where 0.25 was allowed and predicting no change gives 0.44. That supports a large change's direction, and not its size. The other quantities are unchecked. No measured shift was compared for Ga. No measured shift was compared for Pa.", "limits": "There is no silicon channel, gate metal or fixed charge, and the layer was put at the interface by hand. The potentials have no explicit long-range electrostatics. PET-MAD's energies favour large dipoles more than r²SCAN's do, so it probably exaggerates differences between layers. The slab's free faces can set its gap. The melt's height is fixed by an assumed volume for each oxide, which the added thickness mostly repeats.", "note": "This is one small glass. Its step scatters from glass to glass by 0.6 to 1.2 V, depending on the layer, so only the mean of many is a prediction. A state's shares are as the DFT code divides it among the atoms, and another division would give other shares.", "zero_of_the_shifts": "The blank only adds HfO₂ to HfO₂, which should shift nothing, yet its vacuum step lies 0.26 ± 0.05 V from that of the stack with no layer, for an unknown cause. So the zero of these shifts is unsure by about that much, and those from the blank were mostly more negative than the measured ones. This layer's mean shift is negative from the blank and positive from the stack with no layer, so the calculation doesn't show which way it moves a threshold.", "threshold_shift_of_all_cells_V": {"mean": -0.136, "standard_error": 0.065, "cells": 128, "mean_from_the_stack_with_no_layer": 0.129}, "r2SCAN": {"vacuum_step_hafnia_less_silica_eV": -1.842, "slab_gap_eV": 3.139, "highest_filled_state_shares": {"Si": 0.0, "O": 0.94, "Hf": 0.04, "Pa": 0.01, "Ga": 0.0}, "lowest_empty_state_shares": {"Si": 0.0, "O": 0.13, "Hf": 0.01, "Pa": 0.86, "Ga": 0.0}, "threshold_shift_V": 0.446, "largest_force_left_eV_per_angstrom": 0.068, "dopants": {"Ga": {"effective_coordination_number": 3.95, "oxygen_bond_angstrom": 1.855, "share_of_its_oxygens_on_Si": 0.38, "share_of_its_oxygens_on_Hf": 0.38}, "Pa": {"effective_coordination_number": 5.53, "oxygen_bond_angstrom": 2.176, "share_of_its_oxygens_on_Si": 0.43, "share_of_its_oxygens_on_Hf": 0.43}}, "Si_O_Si_bridges": 39, "oxygens_on_one_Si": 18, "O_O_bonds": 0}, "structure_from_the_learned_potentials": {"cell_angstrom": [10.5, 10.5, 29.0], "elements": "Si O O Si O O O O O O O O O O Si O O O O Si O Si O Si O O O Si O O Si O Si Si O O O O O Si O O Si Si Si Si Si O O O O O O Si Si O O O Si Si Si Si O O O O O O Si Si O O O O Hf O O Hf Hf O O Hf O O O O O Hf Hf O O Hf Hf O O Hf O O O O O Hf O O O Hf Hf Hf O O Hf O O O Hf O O O O O O O O Hf O Hf Hf Hf Hf O O O O O O O O Hf Hf Hf Hf O O O O Pa Ga Pa O O Pa O O O O O O O Pa O O O O Pa O O O O Ga Pa", "tags": "10011111001101001000000010101101100110010001010000011001001111001111100122122122222111111222112121112121222112121222112211221121211122121222111111111111111111111111111111", "positions_angstrom": [[4.711, 5.622, 9.544], [6.033, 1.217, 6.058], [3.886, 8.082, 8.374], [2.6, 1.719, 11.369], [0.95, 7.018, 16.059], [7.244, 3.053, 11.363], [9.975, 0.448, 9.612], [5.6, 6.822, 10.199], [4.447, 2.524, 7.784], [1.002, 2.716, 5.021], [2.608, 3.252, 11.893], [3.797, 0.964, 12.146], [8.086, 0.843, 7.743], [1.413, 7.727, 9.456], [3.244, 1.565, 8.314], [6.092, 9.52, 7.59], [9.135, 4.765, 11.889], [9.304, 9.105, 7.792], [6.905, 5.936, 5.786], [1.547, 9.244, 5.624], [5.449, 5.414, 8.037], [9.769, 4.477, 8.253], [0.288, 3.91, 7.153], [2.596, 6.413, 5.748], [4.792, 1.263, 14.711], [10.462, 9.365, 5.345], [7.796, 9.505, 9.89], [6.982, 0.121, 6.76], [8.845, 6.567, 19.91], [3.05, 5.758, 9.62], [2.14, 1.703, 5.636], [4.793, 4.367, 10.623], [8.36, 5.833, 12.863], [4.805, 9.402, 8.561], [7.857, 9.764, 5.692], [8.94, 3.598, 9.34], [8.067, 7.164, 11.989], [8.753, 5.523, 7.563], [1.642, 5.239, 5.15], [9.861, 9.853, 13.639], [5.622, 3.816, 5.885], [9.032, 7.354, 5.729], [8.516, 5.862, 5.999], [3.822, 1.774, 15.962], [4.952, 2.414, 6.234], [10.226, 0.77, 11.178], [9.152, 8.893, 6.157], [4.192, 6.049, 5.728], [2.104, 0.169, 5.084], [2.278, 7.878, 5.042], [9.487, 4.816, 5.138], [2.855, 1.892, 9.801], [9.518, 10.08, 12.049], [5.515, 5.344, 6.401], [2.284, 7.912, 8.125], [5.124, 9.525, 10.141], [2.138, 6.531, 7.303], [2.01, 1.713, 7.272], [8.764, 10.237, 8.812], [1.482, 6.163, 9.957], [8.743, 3.446, 10.969], [3.933, 4.202, 12.006], [3.814, 0.082, 8.152], [1.738, 9.137, 7.228], [0.35, 5.265, 9.246], [9.736, 2.271, 11.467], [3.434, 5.601, 12.662], [1.3, 0.802, 11.549], [4.234, 0.244, 13.507], [0.465, 4.179, 5.563], [3.65, 2.209, 5.286], [3.046, 9.964, 14.238], [7.358, 10.113, 23.913], [2.11, 3.102, 23.93], [7.756, 8.221, 19.85], [2.11, 10.107, 23.918], [4.554, 6.599, 23.979], [2.408, 8.423, 19.867], [5.982, 3.102, 22.439], [9.798, 3.106, 23.976], [7.358, 3.109, 23.906], [0.737, 10.107, 22.446], [9.799, 6.609, 23.97], [3.58, 0.462, 16.918], [0.44, 10.258, 16.389], [6.612, 7.99, 18.153], [4.128, 7.842, 19.169], [0.567, 1.615, 15.645], [5.106, 3.378, 18.634], [2.11, 6.609, 23.929], [4.554, 3.097, 23.974], [0.74, 3.108, 22.455], [2.238, 4.768, 19.822], [4.149, 8.332, 16.73], [10.123, 4.857, 22.161], [6.904, 0.298, 14.69], [2.146, 8.355, 21.966], [2.946, 7.384, 14.386], [6.294, 10.031, 20.181], [9.056, 1.257, 18.285], [7.394, 8.356, 21.961], [7.578, 5.066, 19.89], [10.121, 8.358, 22.155], [6.362, 4.945, 18.228], [2.149, 4.859, 21.973], [8.652, 8.357, 23.543], [3.402, 1.35, 23.552], [7.627, 1.332, 19.782], [1.274, 4.558, 18.023], [7.396, 4.865, 21.957], [2.252, 1.339, 19.883], [4.553, 10.099, 23.977], [6.29, 6.627, 20.396], [9.799, 10.107, 23.969], [8.649, 1.357, 23.54], [7.393, 1.358, 21.955], [0.975, 10.114, 20.294], [3.749, 5.698, 16.343], [10.122, 1.36, 22.156], [4.866, 1.35, 22.155], [1.518, 8.784, 18.134], [8.8, 10.002, 19.995], [4.872, 4.853, 22.164], [3.402, 8.349, 23.552], [6.254, 3.179, 20.355], [5.035, 6.582, 17.827], [8.65, 4.857, 23.544], [10.276, 10.096, 18.498], [5.984, 10.103, 22.444], [0.931, 3.136, 20.288], [9.142, 8.543, 17.833], [6.092, 1.491, 18.472], [2.146, 1.362, 21.967], [4.87, 8.351, 22.161], [8.462, 9.49, 14.449], [7.359, 6.608, 23.923], [4.523, 2.956, 16.761], [0.74, 6.608, 22.452], [5.988, 6.603, 22.449], [3.405, 4.85, 23.557], [10.227, 3.039, 18.381], [0.454, 8.68, 13.9], [3.944, 5.187, 18.929], [7.054, 5.116, 13.515], [8.863, 5.673, 17.186], [2.208, 8.894, 15.957], [6.706, 3.304, 13.079], [1.101, 6.463, 13.614], [2.404, 2.188, 15.337], [1.082, 1.457, 18.246], [5.168, 9.912, 18.163], [10.322, 0.859, 14.034], [6.295, 6.67, 15.915], [7.396, 2.083, 14.217], [1.118, 6.258, 11.534], [3.528, 10.317, 19.667], [9.301, 6.308, 14.132], [6.45, 10.171, 16.495], [4.809, 6.129, 14.355], [8.68, 3.328, 19.632], [5.708, 10.07, 13.201], [1.471, 4.806, 14.739], [1.497, 6.608, 20.24], [8.466, 7.238, 16.284], [3.465, 2.888, 19.73], [10.039, 3.041, 16.435], [5.533, 7.456, 13.038], [4.904, 3.679, 13.214], [1.862, 5.383, 16.459], [6.524, 8.422, 11.276]]}, "structure_after_r2SCAN": {"cell_angstrom": [10.5, 10.5, 29.0], "elements": "Si O O Si O O O O O O O O O O Si O O O O Si O Si O Si O O O Si O O Si O Si Si O O O O O Si O O Si Si Si Si Si O O O O O O Si Si O O O Si Si Si Si O O O O O O Si Si O O O O Hf O O Hf Hf O O Hf O O O O O Hf Hf O O Hf Hf O O Hf O O O O O Hf O O O Hf Hf Hf O O Hf O O O Hf O O O O O O O O Hf O Hf Hf Hf Hf O O O O O O O O Hf Hf Hf Hf O O O O Pa Ga Pa O O Pa O O O O O O O Pa O O O O Pa O O O O Ga Pa", "tags": "10011111001101001000000010101101100110010001010000011001001111001111100122122122222111111222112121112121222112121222112211221121211122121222111111111111111111111111111111", "positions_angstrom": [[4.743, 5.575, 9.536], [6.033, 1.217, 6.058], [3.886, 8.082, 8.374], [2.828, 1.709, 11.347], [1.474, 7.096, 15.953], [7.41, 2.946, 11.368], [10.146, 0.438, 9.516], [5.625, 6.779, 10.199], [4.447, 2.524, 7.784], [1.002, 2.716, 5.021], [2.845, 3.182, 12.023], [4.133, 0.972, 11.961], [8.086, 0.843, 7.743], [1.453, 7.688, 9.477], [3.244, 1.565, 8.314], [6.092, 9.52, 7.59], [9.322, 4.693, 11.759], [9.304, 9.105, 7.792], [6.905, 5.936, 5.786], [1.547, 9.244, 5.624], [5.449, 5.414, 8.037], [9.769, 4.477, 8.253], [0.288, 3.91, 7.153], [2.596, 6.413, 5.748], [5.291, 1.267, 14.483], [10.462, 9.365, 5.345], [7.914, 9.619, 9.927], [6.982, 0.121, 6.76], [9.516, 6.616, 19.741], [3.088, 5.681, 9.6], [2.14, 1.703, 5.636], [4.894, 4.309, 10.595], [8.683, 5.848, 12.71], [4.805, 9.402, 8.561], [7.857, 9.764, 5.692], [8.984, 3.518, 9.287], [8.275, 7.125, 11.79], [8.753, 5.523, 7.563], [1.642, 5.239, 5.15], [10.296, 9.824, 13.535], [5.622, 3.816, 5.885], [9.032, 7.354, 5.729], [8.516, 5.862, 5.999], [4.364, 1.767, 15.786], [4.952, 2.414, 6.234], [10.476, 0.737, 11.076], [9.152, 8.893, 6.157], [4.192, 6.049, 5.728], [2.104, 0.169, 5.084], [2.278, 7.878, 5.042], [9.487, 4.816, 5.138], [2.897, 2.008, 9.782], [9.845, 10.022, 11.974], [5.515, 5.344, 6.401], [2.284, 7.912, 8.125], [5.212, 9.468, 10.123], [2.138, 6.531, 7.303], [2.01, 1.713, 7.272], [8.849, 10.289, 8.786], [1.528, 6.107, 9.929], [8.889, 3.356, 10.913], [4.129, 4.19, 12.03], [3.814, 0.082, 8.152], [1.738, 9.137, 7.228], [0.35, 5.265, 9.237], [9.942, 2.218, 11.386], [3.638, 5.617, 12.624], [1.548, 0.753, 11.499], [4.683, 0.261, 13.287], [0.465, 4.179, 5.563], [3.65, 2.209, 5.286], [3.544, 9.958, 14.053], [8.087, 10.158, 23.733], [2.839, 3.147, 23.751], [8.442, 8.271, 19.651], [2.839, 10.152, 23.739], [5.282, 6.644, 23.8], [3.063, 8.473, 19.7], [6.711, 3.147, 22.259], [10.526, 3.151, 23.797], [8.086, 3.154, 23.727], [1.466, 10.152, 22.267], [10.528, 6.654, 23.791], [4.173, 0.446, 16.737], [1.046, 10.313, 16.244], [7.232, 8.038, 17.932], [4.8, 7.923, 19.01], [1.083, 1.658, 15.466], [5.771, 3.38, 18.439], [2.839, 6.654, 23.749], [5.282, 3.142, 23.795], [1.468, 3.153, 22.276], [2.901, 4.801, 19.665], [4.699, 8.372, 16.59], [10.852, 4.902, 21.981], [7.374, 0.334, 14.456], [2.875, 8.4, 21.787], [3.388, 7.384, 14.307], [6.981, 10.057, 19.967], [9.695, 1.284, 18.133], [8.123, 8.401, 21.782], [8.246, 5.121, 19.688], [10.85, 8.403, 21.975], [6.98, 4.966, 18.048], [2.878, 4.904, 21.794], [9.381, 8.402, 23.364], [4.131, 1.394, 23.372], [8.271, 1.363, 19.604], [1.845, 4.62, 17.92], [8.125, 4.91, 21.778], [2.915, 1.38, 19.706], [5.282, 10.144, 23.797], [6.968, 6.68, 20.19], [10.528, 10.152, 23.79], [9.378, 1.402, 23.361], [8.122, 1.403, 21.775], [1.665, 10.152, 20.129], [4.23, 5.731, 16.25], [10.85, 1.405, 21.977], [5.595, 1.395, 21.976], [2.133, 8.81, 17.986], [9.494, 10.05, 19.877], [5.6, 4.898, 21.984], [4.131, 8.394, 23.373], [6.931, 3.2, 20.157], [5.635, 6.6, 17.683], [9.378, 4.902, 23.364], [10.918, 10.122, 18.347], [6.713, 10.148, 22.265], [1.618, 3.157, 20.13], [9.7, 8.633, 17.708], [6.729, 1.487, 18.278], [2.875, 1.407, 21.787], [5.599, 8.396, 21.982], [8.908, 9.414, 14.358], [8.088, 6.653, 23.743], [5.096, 2.933, 16.586], [1.469, 6.653, 22.272], [6.717, 6.648, 22.27], [4.134, 4.895, 23.377], [10.884, 3.05, 18.25], [0.926, 8.695, 13.805], [4.598, 5.22, 18.791], [7.382, 5.171, 13.451], [9.298, 5.933, 16.964], [2.774, 8.911, 15.824], [7.004, 3.355, 13.084], [1.508, 6.466, 13.549], [2.942, 2.173, 15.167], [1.728, 1.484, 18.084], [5.787, 9.928, 17.991], [10.664, 0.848, 13.955], [6.728, 6.712, 15.75], [7.816, 2.167, 14.189], [1.237, 6.14, 11.521], [4.196, 10.365, 19.478], [9.706, 6.361, 13.89], [7.014, 10.178, 16.243], [5.195, 6.124, 14.272], [9.345, 3.381, 19.47], [6.161, 10.108, 12.935], [1.872, 4.82, 14.696], [2.184, 6.652, 20.076], [8.817, 7.485, 16.099], [4.132, 2.916, 19.523], [10.622, 3.084, 16.316], [5.846, 7.502, 12.997], [5.198, 3.802, 13.222], [2.332, 5.453, 16.359], [6.682, 8.368, 11.153]]}, "run_times": ["melt and quench of 2 cells with the learned potential PET-MAD, 64 runs (170 atoms): 2,707 to 6,638 s each on 4 vCPUs (AMD EPYC, Intel Xeon).", "r²SCAN relaxation, 128 runs (170 atoms): 291 to 1,567 s each on 16 vCPUs (AMD EPYC, Intel Xeon).", "HSE06 single point, 4 runs (170 atoms): 476 to 1,054 s each on 16 vCPUs (AMD EPYC, Intel Xeon)."]}